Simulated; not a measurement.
{"series": "The Mo–Pt system: Hall coefficients", "what_changes": "the structure, and the share of Pt where the formulas differ", "about": "These values are gathered from the members' own records, and the series may have further members that aren't given here. A pair of members is compared in the methods that have both. The methods disagree on it if two put it in opposite orders, each by more than any stated margin, and it's otherwise too close to tell if one is within that margin. Signs are counted likewise. A percentage is null where the mean size is within the margin. Agreement between methods doesn't show that they're right.", "quantities": [{"quantity": "the mean weak-field Hall coefficient at 295 K, for equal mean free paths, in 1e-10 m³/C", "methods_and_checks": ["Plane-wave PAW DFT, on perfect crystals at zero pressure, some of which may really be disordered, or stable only at another pressure or temperature. The main method is r²SCAN. Every method takes the main one's 0 K lattice. The transport is semiclassical, and the scattering isn't calculated: all states are assumed to have equal paths. The mean is a third of the Hall tensor's trace, and is negative for electrons. Our Hall coefficients missed their lab check, which was fixed beforehand for equal paths. In 15 nonmagnetic compounds at room temperature, two of them silicides and none an aluminide, the main method's differed from the measured ones by a median 59%, with one sign wrong, and 5 of 14 elements' signs were wrong too. For equal times the compounds' differed by 57%, with no sign wrong. With the phonons' own scattering they differed by 39%, with no sign wrong, in the 14 that gave a value. Most of the measurements are of films or were read off figures, and three doubtful ones were left out. Other studies of three of our worst misses, which we looked for only afterwards, differ from those used by up to tenfold and lie nearer to ours, so these figures may overstate our errors up to twofold."], "members": [{"member": "Mo3Pt (Pm-3n)", "note": "In HSE06 the program warned of a possible lower state, with a gap or unpaired spins, though true metals can get that warning too. None was searched for. Its lattice has imaginary harmonic phonons at 295 K in r²SCAN, of up to 4.2i meV. Whether the real crystal keeps this structure wasn't calculated. In r²SCAN its bands' parts of the mean Hall coefficient for equal paths nearly cancel, so unequal scattering could change even its sign.", "r²SCAN": -0.472, "PBEsol": -0.374, "LAK": -0.364, "HSE06": -0.249, "r²SCAN with spin–orbit coupling": -0.312}, {"member": "MoPt (Pmma)", "note": "In HSE06 the program warned of a possible lower state, with a gap or unpaired spins, though true metals can get that warning too. None was searched for. In r²SCAN its ρλ differs 2.5-fold between directions, so a polycrystal's Hall coefficient can lie far from this mean.", "r²SCAN": 1.43, "PBEsol": 1.25, "LAK": 1.86, "HSE06": 2.37, "r²SCAN with spin–orbit coupling": 1.47}, {"member": "MoPt2 (Immm)", "note": "In HSE06 the program warned of a possible lower state, with a gap or unpaired spins, though true metals can get that warning too. None was searched for. Its lattice has imaginary harmonic phonons at 295 K in r²SCAN and RPBE, of up to 11i meV. Whether the real crystal keeps this structure wasn't calculated. In r²SCAN its ρλ differs 3-fold between directions, so a polycrystal's Hall coefficient can lie far from this mean.", "r²SCAN": 1.05, "PBEsol": 1.15, "LAK": 0.961, "HSE06": 0.938, "r²SCAN with spin–orbit coupling": 1.14}], "agreement": {"margin": 0.05, "all methods": {"on_each_member's_sign": {"agree": 3, "disagree": 0}, "on_each_pair's_order": {"agree": 3, "disagree": 0}}, "PBEsol against r²SCAN": {"on_each_member's_sign": {"agree": 3, "disagree": 0}, "on_each_pair's_order": {"agree": 3, "disagree": 0}, "mean_difference": 0.006, "mean_absolute_difference_as_percent_of_the_mean_size": 12.8, "mean_absolute_difference_in_changes_between_members_as_percent_of_their_mean_size": 14.7}, "LAK against r²SCAN": {"on_each_member's_sign": {"agree": 3, "disagree": 0}, "on_each_pair's_order": {"agree": 3, "disagree": 0}, "mean_difference": 0.15, "mean_absolute_difference_as_percent_of_the_mean_size": 21.2, "mean_absolute_difference_in_changes_between_members_as_percent_of_their_mean_size": 27.3}, "HSE06 against r²SCAN": {"on_each_member's_sign": {"agree": 3, "disagree": 0}, "on_each_pair's_order": {"agree": 3, "disagree": 0}, "mean_difference": 0.35, "mean_absolute_difference_as_percent_of_the_mean_size": 43.2, "mean_absolute_difference_in_changes_between_members_as_percent_of_their_mean_size": 55.3}, "r²SCAN with spin–orbit coupling against r²SCAN": {"on_each_member's_sign": {"agree": 3, "disagree": 0}, "on_each_pair's_order": {"agree": 3, "disagree": 0}, "mean_difference": 0.0967, "mean_absolute_difference_as_percent_of_the_mean_size": 9.8, "mean_absolute_difference_in_changes_between_members_as_percent_of_their_mean_size": 6.3}}}, {"quantity": "the mean weak-field Hall coefficient at 295 K, for equal relaxation times, in 1e-10 m³/C", "methods_and_checks": ["Plane-wave PAW DFT, on perfect crystals at zero pressure, some of which may really be disordered, or stable only at another pressure or temperature. The main method is r²SCAN. Every method takes the main one's 0 K lattice. The transport is semiclassical, and the scattering isn't calculated: all states are assumed to have equal times. The mean is a third of the Hall tensor's trace, and is negative for electrons. Our Hall coefficients missed their lab check, which was fixed beforehand for equal paths. In 15 nonmagnetic compounds at room temperature, two of them silicides and none an aluminide, the main method's differed from the measured ones by a median 59%, with one sign wrong, and 5 of 14 elements' signs were wrong too. For equal times the compounds' differed by 57%, with no sign wrong. With the phonons' own scattering they differed by 39%, with no sign wrong, in the 14 that gave a value. Most of the measurements are of films or were read off figures, and three doubtful ones were left out. Other studies of three of our worst misses, which we looked for only afterwards, differ from those used by up to tenfold and lie nearer to ours, so these figures may overstate our errors up to twofold."], "members": [{"member": "Mo3Pt (Pm-3n)", "note": "In HSE06 the program warned of a possible lower state, with a gap or unpaired spins, though true metals can get that warning too. None was searched for. Its lattice has imaginary harmonic phonons at 295 K in r²SCAN, of up to 4.2i meV. Whether the real crystal keeps this structure wasn't calculated. In r²SCAN its bands' parts of the mean Hall coefficient for equal paths nearly cancel, so unequal scattering could change even its sign.", "r²SCAN": -1.61, "PBEsol": -1.22, "LAK": -1.65, "HSE06": -1.8, "r²SCAN with spin–orbit coupling": -1.37}, {"member": "MoPt (Pmma)", "note": "In HSE06 the program warned of a possible lower state, with a gap or unpaired spins, though true metals can get that warning too. None was searched for. In r²SCAN its ρλ differs 2.5-fold between directions, so a polycrystal's Hall coefficient can lie far from this mean.", "r²SCAN": 3.42, "PBEsol": 3.71, "LAK": 3.28, "HSE06": 3.08, "r²SCAN with spin–orbit coupling": 3.11}, {"member": "MoPt2 (Immm)", "note": "In HSE06 the program warned of a possible lower state, with a gap or unpaired spins, though true metals can get that warning too. None was searched for. Its lattice has imaginary harmonic phonons at 295 K in r²SCAN and RPBE, of up to 11i meV. Whether the real crystal keeps this structure wasn't calculated. In r²SCAN its ρλ differs 3-fold between directions, so a polycrystal's Hall coefficient can lie far from this mean.", "r²SCAN": 2.26, "PBEsol": 2.3, "LAK": 2.25, "HSE06": 2.19, "r²SCAN with spin–orbit coupling": 1.89}], "agreement": {"margin": 0.05, "all methods": {"on_each_member's_sign": {"agree": 3, "disagree": 0}, "on_each_pair's_order": {"agree": 3, "disagree": 0}}, "PBEsol against r²SCAN": {"on_each_member's_sign": {"agree": 3, "disagree": 0}, "on_each_pair's_order": {"agree": 3, "disagree": 0}, "mean_difference": 0.24, "mean_absolute_difference_as_percent_of_the_mean_size": 9.9, "mean_absolute_difference_in_changes_between_members_as_percent_of_their_mean_size": 7.0}, "LAK against r²SCAN": {"on_each_member's_sign": {"agree": 3, "disagree": 0}, "on_each_pair's_order": {"agree": 3, "disagree": 0}, "mean_difference": -0.0633, "mean_absolute_difference_as_percent_of_the_mean_size": 2.6, "mean_absolute_difference_in_changes_between_members_as_percent_of_their_mean_size": 2.6}, "HSE06 against r²SCAN": {"on_each_member's_sign": {"agree": 3, "disagree": 0}, "on_each_pair's_order": {"agree": 3, "disagree": 0}, "mean_difference": -0.2, "mean_absolute_difference_as_percent_of_the_mean_size": 8.2, "mean_absolute_difference_in_changes_between_members_as_percent_of_their_mean_size": 5.4}, "r²SCAN with spin–orbit coupling against r²SCAN": {"on_each_member's_sign": {"agree": 3, "disagree": 0}, "on_each_pair's_order": {"agree": 3, "disagree": 0}, "mean_difference": -0.147, "mean_absolute_difference_as_percent_of_the_mean_size": 12.6, "mean_absolute_difference_in_changes_between_members_as_percent_of_their_mean_size": 12.1}}}, {"quantity": "the mean weak-field Hall coefficient at 295 K, for the phonons' own scattering, in 1e-10 m³/C", "methods_and_checks": ["Plane-wave PAW DFT, on perfect crystals at zero pressure, some of which may really be disordered, or stable only at another pressure or temperature. The main method is r²SCAN. The linearised Boltzmann equation was solved at 295 K, at each functional's own 0 K lattice and without spin–orbit coupling, with harmonic phonons and their couplings from density-functional perturbation theory. It leaves out thermal expansion, anharmonicity, defects and all other scattering. The mean is a third of the Hall tensor's trace, and is negative for electrons. Our Hall coefficients missed their lab check, which was fixed beforehand for equal paths. In 15 nonmagnetic compounds at room temperature, two of them silicides and none an aluminide, the main method's differed from the measured ones by a median 59%, with one sign wrong, and 5 of 14 elements' signs were wrong too. For equal times the compounds' differed by 57%, with no sign wrong. With the phonons' own scattering they differed by 39%, with no sign wrong, in the 14 that gave a value. Most of the measurements are of films or were read off figures, and three doubtful ones were left out. Other studies of three of our worst misses, which we looked for only afterwards, differ from those used by up to tenfold and lie nearer to ours, so these figures may overstate our errors up to twofold."], "members": [{"member": "Mo3Pt (Pm-3n)", "note": "In HSE06 the program warned of a possible lower state, with a gap or unpaired spins, though true metals can get that warning too. None was searched for. Its lattice has imaginary harmonic phonons at 295 K in r²SCAN, of up to 4.2i meV. Whether the real crystal keeps this structure wasn't calculated. There's no value in r²SCAN."}, {"member": "MoPt (Pmma)", "note": "In HSE06 the program warned of a possible lower state, with a gap or unpaired spins, though true metals can get that warning too. None was searched for. In r²SCAN its ρλ differs 2.5-fold between directions, so a polycrystal's Hall coefficient can lie far from this mean.", "r²SCAN": 4.51, "PBEsol": 4.41, "RPBE": 4.68}, {"member": "MoPt2 (Immm)", "note": "In HSE06 the program warned of a possible lower state, with a gap or unpaired spins, though true metals can get that warning too. None was searched for. Its lattice has imaginary harmonic phonons at 295 K in r²SCAN and RPBE, of up to 11i meV. Whether the real crystal keeps this structure wasn't calculated. In r²SCAN its ρλ differs 3-fold between directions, so a polycrystal's Hall coefficient can lie far from this mean. There's no value in r²SCAN and RPBE.", "PBEsol": 2.92}]}, {"quantity": "the transverse magnetoresistance at 295 K, in 10 T and for a path of 10 nm, in %", "methods_and_checks": ["Plane-wave PAW DFT, on perfect crystals at zero pressure, some of which may really be disordered, or stable only at another pressure or temperature. The main method is r²SCAN. Every method takes the main one's 0 K lattice. The transport is semiclassical, and the scattering isn't calculated: all states are assumed to have equal paths. It's a mean over three axes at right angles, and has no lab check."], "members": [{"member": "Mo3Pt (Pm-3n)", "note": "In HSE06 the program warned of a possible lower state, with a gap or unpaired spins, though true metals can get that warning too. None was searched for. Its lattice has imaginary harmonic phonons at 295 K in r²SCAN, of up to 4.2i meV. Whether the real crystal keeps this structure wasn't calculated.", "r²SCAN": 4.3, "PBEsol": 4.2, "LAK": 4.2, "HSE06": 4.1, "r²SCAN with spin–orbit coupling": 3.6}, {"member": "MoPt (Pmma)", "note": "In HSE06 the program warned of a possible lower state, with a gap or unpaired spins, though true metals can get that warning too. None was searched for.", "r²SCAN": 0.7, "PBEsol": 0.78, "LAK": 0.79, "HSE06": 0.71, "r²SCAN with spin–orbit coupling": 0.71}, {"member": "MoPt2 (Immm)", "note": "In HSE06 the program warned of a possible lower state, with a gap or unpaired spins, though true metals can get that warning too. None was searched for. Its lattice has imaginary harmonic phonons at 295 K in r²SCAN and RPBE, of up to 11i meV. Whether the real crystal keeps this structure wasn't calculated.", "r²SCAN": 0.81, "PBEsol": 0.87, "LAK": 0.76, "HSE06": 0.65, "r²SCAN with spin–orbit coupling": 0.59}], "agreement": {"margin": 0.01, "all methods": {"on_each_member's_sign": {"agree": 3, "disagree": 0}, "on_each_pair's_order": {"agree": 2, "disagree": 1}}, "PBEsol against r²SCAN": {"on_each_member's_sign": {"agree": 3, "disagree": 0}, "on_each_pair's_order": {"agree": 3, "disagree": 0}, "mean_difference": 0.0133, "mean_absolute_difference_as_percent_of_the_mean_size": 4.1, "mean_absolute_difference_in_changes_between_members_as_percent_of_their_mean_size": 5.0}, "LAK against r²SCAN": {"on_each_member's_sign": {"agree": 3, "disagree": 0}, "on_each_pair's_order": {"agree": 2, "disagree": 1}, "mean_difference": -0.02, "mean_absolute_difference_as_percent_of_the_mean_size": 4.1, "mean_absolute_difference_in_changes_between_members_as_percent_of_their_mean_size": 5.3}, "HSE06 against r²SCAN": {"on_each_member's_sign": {"agree": 3, "disagree": 0}, "on_each_pair's_order": {"agree": 2, "disagree": 1}, "mean_difference": -0.117, "mean_absolute_difference_as_percent_of_the_mean_size": 6.4, "mean_absolute_difference_in_changes_between_members_as_percent_of_their_mean_size": 5.8}, "r²SCAN with spin–orbit coupling against r²SCAN": {"on_each_member's_sign": {"agree": 3, "disagree": 0}, "on_each_pair's_order": {"agree": 2, "disagree": 1}, "mean_difference": -0.303, "mean_absolute_difference_as_percent_of_the_mean_size": 16.0, "mean_absolute_difference_in_changes_between_members_as_percent_of_their_mean_size": 19.7}}}]}